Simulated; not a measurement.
{"formula": "BaSr2Zn2Ga2", "space_group": "R-3m", "property": "optical response and colour of a metal", "method": {"name": "r²SCAN+rVV10", "program": "dft", "known_error": "In our tests on 21 metals, its reflectance near 633 nm missed the measured one by 4 percentage points in the median, but by 19 to 28 in copper, TiN and AuAl₂, and in an earlier test by 38 in VN."}, "notes": ["The spectrum is that of independent particles, without local fields or spin–orbit coupling. The free electrons' damping isn't calculated, but taken as 0.1 eV. The transitions between bands are smeared by 0.1 eV, and their lifetimes, which would smooth peaks and dips, are left out.", "A reflectance is a flat surface's at normal incidence, and the colour is that of its mirror reflection in daylight. They and ε are means over polarisations. The film is free-standing and has that mean ε, and the sunlight is AM1.5G. The sphere is far smaller than the wavelength, and a value for a range is a mean over photon energy. The dip is the lowest clear local minimum from 390 to 750 nm, and its place is only rough.", "These are the figures of the magnetic order that is given, and can change much with that order. The plasma energy and colour can be far off if the moments are false. Local fields would change ε most for light polarised perpendicular to its layers.", "The lowest plasmon is taken as the first energy at which ε₁ rises through zero with an ε₂ under 2, or under 5 if that zero is sharp. The strongest peak of energy loss can lie far higher."], "caution": "The crystal's structure or ground state is in some doubt; see the notes after the results.", "structure": {"cell": {"a": 4.45, "c": 38.546}, "sites": [["Ba", "3a", 0, 0, 0], ["Sr", "6c", 0, 0, 0.1175], ["Zn", "6c", 0, 0, 0.3975], ["Ga", "6c", 0, 0, 0.2688]], "relaxed_in": "r²SCAN+rVV10", "starting_structure": "a calculated one from the Alexandria database"}, "values": {"unscreened_plasma_energy_of_free_electrons_eV": 3.06, "least_unscreened_plasma_energy_over_polarisations_eV": 2.02, "polarisation_of_plasmon_and_onset": "across c", "lowest_plasmon_eV": 2.84, "interband_onset_eV": null, "width_of_clear_window_above_plasmon_eV": 0.0, "reflectance_percent": {"450 nm": 32, "550 nm": 59, "633 nm": 64, "650 nm": 65}, "permittivity_at_633_nm": {"ε1": -8.6, "ε2": 8.7}, "dip_in_reflectance": {"wavelength_nm": 420, "reflectance_percent": 18}, "interband_ε2": {"0.5 eV": 37, "0.75 eV": 32, "1 eV": 31, "1.25 eV": 30, "1.5 eV": 20, "2 eV": 8.1, "3 eV": 3.4, "5 eV": 4.9}, "plasmonic_quality_−ε1/ε2_at_633_nm": 0.99, "colour_CIELAB": {"L*": 81, "a*": -7, "b*": 27, "C*": 27}, "sunlight_absorbed_by_an_opaque_piece_percent": 41, "daylight_through_a_10_nm_film_percent": 53, "width_of_hyperbolic_range_eV": 0.0, "absorption_of_a_small_sphere_in_water_um2_per_um3": {"400 to 700 nm": 38, "700 to 1350 nm": 6.1}, "mean_interband_ε2_from_800_to_2500_nm": 30}, "ground_state": {"method": "r²SCAN+rVV10", "program": "dft", "energy_above_hull_meV_per_atom": 31, "magnetic_order": "ferromagnetic", "kind_of_order_is_decided_in_this_method": false}, "notes_on_the_results": {"notes": ["The free electrons' plasma energy is 3.06 eV (3.5 across c and 2.0 along c). The plasmon is given for light polarised across c, where the crystal conducts best. With the transitions between bands, the lowest plasmon lies at 2.84 eV, where that polarisation's ε₁ rises through zero and ε₂, with the free electrons' part, is 2.3. With such a loss a zero counts only if its width is under a fifth of its energy, and this one's width is 0.29 eV, which depends on the assumed damping. By axis, the lowest plasmons are: 2.84 eV across c and none under 8 eV (a zero at 0.43 eV is too damped) along c.", "Up to 8 eV, the mean ε₂ of the transitions between bands has a local peak of 8.9 at 3.3 eV. For light polarised across c, the ε₂ of the transitions between bands is already over 1 at 0.3 eV, the lowest energy that is looked at, so no onset is given. It is over 1 at the plasmon, so no clear window, in which it would stay under 1, opens there.", "At 633 nm, by axis, ε is −11 + 10i across c and −4.0 + 6.1i along c. Depending on the polarisation, it reflects 70% across c and 53% along c, a contrast of 17 points.", "Between 0.5 and 5 eV, a small sphere of it in water absorbs with its most prominent peak at 2.61 eV, where its cross-section for each volume is 84 μm² per μm³ and ε is −3.3 + 2.5i for the polarisation that absorbs most. The sphere's plasmon needs ε₁ near −3.5 and a small ε₂.", "From 3.31 eV to 4.85 eV, ε₁ is negative for one polarisation and positive for another, and that is the widest of several such stretches. But to count as hyperbolic it has to be larger in size than ε₂ in both, and no such range is 0.05 eV wide. Within that stretch it comes nearest at 3.60 eV, where ε is −3.2 + 6.0i across c and 3.2 + 5.3i along c.", "The remaining notes are on the crystal's structure and ground state.", "The magnetic order is undecided, since no order with opposed spins was tried. DFT often gives a metal weak moments that the real one lacks, so this one's may not be real."]}, "run_times": {"this_property": ["r²SCAN+rVV10 single point with independent-particle optics (7 atoms, 432 k-points, 116 bands, k·p interpolation between the k-points, spin-polarised): 64 s on 16 vCPUs (AMD EPYC)."]}}